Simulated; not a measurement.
{"formula": "NaMg2VF8", "space_group": "Cmmm", "property": "magnetic ground state among collinear orders", "method": {"name": "r²SCAN+U (U = 1 eV on V)", "program": "dft", "known_error": "On oxides and halides with a U in our tests, it told rightly whether a magnet has a net moment or is an antiferromagnet in 158 of 184, missed measured ordered moments by 0.3 μB on average, and gave an order to 10 of 11 that really have none. Its competing phases and elements may have used any of our builds. Put on one zero, their energies agreed within 0.13 meV per atom in nine of ten, but about one magnetic run in fifty ended in another state."}, "notes": ["The moments are spins alone, and a site's is that within a sphere whose radius is about 0.4 of its atom's shortest bond.", "In our tests on five chlorides and bromides, the gap in r²SCAN with a U was up to 1.5 eV too narrow. We have tested no fluoride, whose gap may be several eV too narrow."], "caution": "Some of these results are doubtful; see the notes after them.", "values": {"magnetic_order": "ferromagnetic", "kind_of_order_is_decided_in_this_method": false, "net_moment_μB_per_formula_unit": 2.0, "magnetisation_T": 0.17, "site_moments_μB": {"V": 1.53}, "list_of_orders": [{"order": "spins opposed in none of the V–V pairs at 4.73 Å and all at 6.26 Å", "energy_meV_per_magnetic_atom": 0.0}, {"order": "parallel spins", "energy_meV_per_magnetic_atom": 0}, {"order": "spins opposed in half of the V–V pairs at 4.73 Å and all at 6.26 Å", "energy_meV_per_magnetic_atom": 0.0}, {"order": "spins opposed in half of the V–V pairs at 4.73 Å and none at 6.26 Å", "energy_meV_per_magnetic_atom": 0.0}, {"order": "spins opposed in all of the V–V pairs at 4.73 Å and all at 6.26 Å", "energy_meV_per_magnetic_atom": 0.1}]}, "structure": {"cell": {"a": 6.656, "b": 6.729, "c": 6.264}, "sites": [["Na", "2a", 0, 0, 0], ["Mg", "4l", 0, 0.5, 0.2457], ["V", "2d", 0, 0, 0.5], ["F", "4i", 0, 0.3185, 0], ["F", "4j", 0, 0.3023, 0.5], ["F", "8o", 0.2023, 0, 0.283]], "relaxed_in": "r²SCAN+U (U = 1 eV on V)", "starting_structure": "a calculated one from the Alexandria database"}, "ground_state": {"method": "r²SCAN+U", "program": "dft", "energy_above_hull_meV_per_atom": 31}, "notes_on_the_results": {"notes": ["By their coarse meshes of k-points, the list's energies can be several meV off.", "The lowest orders that were compared lie within 1 meV per magnetic atom of each other, so in this method the crystal would order only below about 10 K, if at all, unless other pairs of spins couple more strongly.", "The magnetic order is undecided, since the lowest states are too close to rank with confidence. One of them has opposed spins and no net moment, and the values are for another.", "This is the lowest state found from seven collinear starts. The list's distances and energies, per V, are from rougher runs with fewer k-points, on the structure relaxed from parallel spins. With the full k-points, and relaxed only where that promised a gain, the best other state lies within 0.1 meV per V of it. In the rougher runs, an opposed order at +0.1 meV per V has a gap in r²SCAN+U that is 0.06 eV wider than parallel spins'. The list leaves out further states, from +0.1 up.", "The electrons with a U may settle in several states, and this is the lowest that a search found in this cell. A run that starts from free atoms' orbitals, with high parallel spins, ends instead in another insulating state. That lies 4 meV per atom above the lowest state that a search of the orbitals finds, with both on a starting guess that a learned potential had relaxed and DFT hadn't."]}}